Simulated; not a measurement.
{"material": "amorphous Sb₅₈Ge₅S₂₈Se₉", "family": "selector and phase-change alloys", "design": {"base": "Sb", "second": "Ge", "second_percent": 5, "third": "S", "third_percent": 28, "fourth": "Se", "fourth_percent": 9}, "nominal_atomic_percent": {"Ge": 5.0, "S": 28.0, "Sb": 58.0, "Se": 9.0}, "method": "One cell of this glass, which learned potentials quenched from the melt and DFT then relaxed. One cell's values scatter about the glass's. The melts were cooled under a load, which was chosen to bring six trial glasses near their measured densities. So fast a quench leaves more disorder than a real glass has, and the composition may really crystallise or unmix. VASP then calculated the cells in r²SCAN+rVV10 at one k-point, without spin. A cell counts as relaxed if no force is over 0.15 eV/Å. A learned potential proposes how the ions follow a strain or a field, and directions in which it slides are pinned. That can leave one cell's modulus a fifth too high. The moduli are Voigt's averages, an upper bound. Neighbours are counted within 0.4 Å of the sum of their covalent radii but not across four-membered rings, and their means are over the atoms. The mean bond length averages each kind of bond's median. The formation energy is from the elements' crystals and molecules, whose runs had their own cutoff and k-meshes, with no correction. The electrons' responses are plain r²SCAN's. The spectrum is of independent electrons on a finer mesh, with the empty bands raised by HSE06's shift. Tauc's line is fitted where α is 100,000 to 400,000 per cm. The index is at 1550 nm, from that spectrum alone. The index leaves out the defects' absorption, below the Tauc gap or under 0.25 eV in r²SCAN. A nearly gapless cell's index can be a fifth from the others'.", "check_against_measurements": {"summary": "Against measurements on chalcogenide films and glasses, this method's mean error, and its root-mean-square error in a change, were: density 3% low and 4% (32 cases, and 1 with no value); Young's modulus 14% low and 20% (32 cases); index 7% high and 11% (18 cases); dielectric constant κ 4% high and 24% (8 cases, and 2 with no value); Tauc gap 22% low and 29% (27 cases). Over amorphous materials of all sorts, they were 1% high and 2% for 50 bond lengths, and 1% high and 13% for 53 coordination numbers. Between like materials the Tauc gap did no better than predicting no change. There were too few cases to judge dielectric constant κ. No formation energy or thermal conductivity was compared.", "properties": {"density": {"bar": "met", "least_change_taken_as_resolved": "10%"}, "Young's modulus": {"bar": "missed, with an error in a change of 20%, against a bar of 13% and 44% for predicting no change", "least_change_taken_as_resolved": "22%"}, "refractive index": {"bar": "missed, with an error in a change of 11%, against a bar of 3.5% and 22% for predicting no change", "least_change_taken_as_resolved": "13%"}, "mean bond length": {"bar": "missed, with an error in a change of 2.7% among films, against a bar of 2% and 22% for predicting no change", "least_change_taken_as_resolved": "4%"}, "mean coordination number": {"bar": "missed, with an error in a change of 13% (15% among films), against a bar of 10% and 69% for predicting no change", "least_change_taken_as_resolved": "17%"}}, "failed": {"Tauc gap, between like materials": "an error in a change of 29%, against a bar of 9% and 24% for predicting no change"}}, "atoms_in_the_cell": {"Ge": 5, "S": 28, "Sb": 58, "Se": 9}, "density_g_per_cm3": 4.983, "youngs_modulus_gpa": 23.457, "mean_coordination": 2.74, "mean_bond_length_angstrom": 2.675, "formation_energy_ev_per_atom": -0.059, "refractive_index": 4.294, "tauc_gap_ev": 0.559, "bulk_modulus_gpa": 17.128, "shear_modulus_gpa": 9.222, "hse06_gap_between_levels_at_gamma_ev": 0.594, "failures": ["It gave no response to a field. Its ε∞ was very uneven or far too large, as a level in the gap can make it, and is left out."], "structure_from_the_learned_potential": {"cubic_cell_side_angstrom": 14.267, "positions_angstrom": {"Ge": [[9.563, 0.855, 11.203], [0.914, 14.265, 0.202], [0.127, 9.258, 0.21], [8.072, 8.955, 4.145], [2.543, 10.729, 2.298]], "S": [[2.036, 12.433, 8.999], [9.706, 13.637, 12.86], [1.365, 7.487, 13.855], [11.637, 5.418, 10.333], [11.016, 0.341, 9.561], [12.77, 5.193, 14.024], [0.552, 9.637, 2.365], [4.309, 4.159, 1.205], [7.134, 6.662, 0.565], [3.917, 10.069, 0.586], [5.224, 2.452, 8.504], [6.743, 12.446, 0.143], [6.77, 0.365, 5.978], [13.03, 13.581, 0.212], [4.805, 3.699, 4.924], [1.564, 10.671, 5.537], [7.029, 2.317, 13.47], [6.12, 8.96, 2.98], [1.634, 14.047, 12.364], [9.276, 9.745, 1.772], [2.034, 2.044, 9.284], [9.854, 2.92, 11.677], [4.998, 12.231, 4.32], [12.259, 8.647, 14.205], [4.805, 7.714, 12.322], [0.741, 10.975, 13.292], [4.044, 3.346, 11.861], [7.514, 0.556, 10.291]], "Sb": [[7.766, 3.038, 3.122], [4.346, 12.328, 13.865], [10.845, 12.119, 9.202], [0.458, 6.03, 8.558], [0.85, 3.525, 4.826], [0.243, 13.301, 4.179], [12.601, 12.663, 6.988], [5.723, 5.076, 3.005], [12.281, 11.979, 2.844], [11.617, 10.581, 5.326], [8.956, 11.635, 5.016], [4.8, 5.979, 8.746], [6.353, 4.165, 11.951], [0.872, 8.396, 6.141], [11.383, 0.982, 5.461], [8.03, 7.304, 9.82], [8.406, 13.332, 7.321], [0.2, 10.833, 8.835], [0.535, 0.179, 8.577], [2.391, 13.396, 2.253], [13.389, 1.584, 3.457], [9.065, 5.478, 7.909], [10.298, 3.792, 5.132], [6.593, 5.938, 6.45], [2.994, 6.793, 5.003], [13.606, 14.234, 11.257], [9.324, 3.345, 0.735], [2.675, 9.132, 12.483], [9.346, 6.099, 13.985], [0.946, 4.407, 10.917], [1.655, 8.42, 9.786], [10.659, 7.556, 6.602], [10.022, 13.799, 3.313], [8.497, 9.572, 7.94], [8.893, 9.755, 12.335], [3.837, 10.047, 4.544], [7.098, 9.143, 0.644], [4.927, 1.904, 0.419], [1.244, 5.635, 2.945], [10.753, 6.986, 2.175], [10.605, 7.922, 10.882], [3.237, 2.169, 3.836], [5.771, 9.321, 10.792], [13.213, 2.846, 13.424], [7.695, 12.389, 12.106], [12.581, 5.397, 6.176], [12.688, 3.135, 10.102], [4.082, 1.339, 10.376], [7.409, 2.911, 9.524], [11.639, 1.265, 1.027], [13.385, 7.232, 4.07], [4.093, 8.773, 8.396], [2.647, 4.851, 7.114], [12.853, 11.41, 11.208], [4.759, 13.329, 6.489], [10.847, 10.693, 14.234], [13.383, 6.382, 11.893], [11.523, 4.209, 2.593]], "Se": [[1.015, 2.36, 0.712], [11.782, 8.836, 8.727], [13.319, 2.711, 7.66], [6.694, 8.577, 6.269], [6.253, 1.044, 2.478], [4.365, 11.584, 11.393], [8.965, 6.532, 4.023], [6.806, 11.556, 8.44], [2.829, 0.721, 5.936]]}}, "structure_relaxed_by_dft": {"cubic_cell_side_angstrom": 14.439, "positions_angstrom": {"Ge": [[9.652, 0.766, 11.23], [0.873, 0.053, 0.109], [0.06, 9.409, 0.317], [8.062, 8.94, 4.192], [2.525, 10.93, 2.278]], "S": [[2.094, 12.569, 9.067], [9.878, 13.665, 12.861], [1.329, 7.662, 14.069], [11.787, 5.453, 10.721], [11.157, 0.29, 9.609], [13.001, 5.33, 14.334], [0.592, 9.726, 2.472], [4.302, 4.099, 0.955], [7.215, 6.748, 0.435], [3.938, 10.206, 0.613], [5.319, 2.397, 8.554], [6.885, 12.511, 0.042], [6.875, 0.282, 5.998], [13.117, 13.952, 0.289], [4.772, 3.925, 4.766], [1.516, 10.712, 5.692], [7.205, 2.221, 13.556], [6.131, 9.15, 2.95], [1.547, 14.093, 12.445], [9.347, 9.835, 1.809], [2.048, 2.063, 9.511], [9.909, 2.856, 11.664], [4.913, 12.354, 4.473], [12.368, 8.726, 0.13], [4.674, 7.849, 12.437], [0.614, 11.172, 13.621], [4.239, 3.286, 11.923], [7.596, 0.423, 10.336]], "Sb": [[7.699, 3.212, 3.086], [4.474, 12.445, 14.012], [10.968, 12.251, 9.27], [0.55, 6.147, 8.79], [0.939, 3.584, 4.934], [0.399, 13.433, 4.243], [12.753, 12.784, 7.08], [5.666, 5.182, 2.685], [12.488, 12.232, 2.922], [11.732, 10.789, 5.342], [9.066, 11.86, 4.936], [4.844, 6.115, 8.986], [6.574, 4.029, 11.987], [0.762, 8.401, 6.216], [11.663, 1.069, 5.659], [8.217, 7.606, 9.852], [8.543, 13.433, 7.322], [0.275, 10.96, 8.885], [0.595, 0.222, 8.644], [2.385, 13.613, 2.141], [13.735, 1.552, 3.663], [9.146, 5.606, 8.045], [10.503, 3.834, 5.304], [6.612, 5.952, 6.652], [3.007, 6.819, 5.246], [13.738, 14.362, 11.312], [9.466, 3.432, 0.816], [2.616, 9.34, 12.716], [9.502, 6.177, 14.225], [1.051, 4.643, 11.209], [1.668, 8.561, 9.982], [10.732, 7.554, 6.548], [10.281, 14.1, 3.499], [8.538, 9.68, 7.814], [9.173, 9.79, 12.593], [3.718, 10.193, 4.564], [7.154, 9.243, 0.652], [5.039, 1.855, 0.242], [1.387, 5.688, 3.066], [10.628, 7.015, 2.366], [10.867, 8.1, 10.845], [3.306, 2.2, 3.833], [5.731, 9.478, 10.978], [13.39, 2.993, 13.714], [7.897, 12.353, 12.193], [12.729, 5.446, 6.275], [13.029, 3.224, 10.435], [4.169, 1.295, 10.41], [7.56, 2.767, 9.532], [11.896, 1.514, 1.273], [13.606, 7.236, 4.069], [4.109, 8.89, 8.552], [2.727, 4.912, 7.409], [13.043, 11.531, 11.235], [4.815, 13.542, 6.626], [10.992, 10.782, 0.116], [13.564, 6.523, 12.182], [11.609, 4.299, 2.732]], "Se": [[1.197, 2.413, 0.513], [11.906, 8.94, 8.6], [13.496, 2.768, 7.967], [6.612, 8.556, 6.332], [6.277, 1.137, 2.442], [4.348, 11.745, 11.529], [8.594, 6.46, 3.889], [6.918, 11.644, 8.452], [3.002, 0.88, 6.041]]}}, "run_times": ["melt and quench on a learned NEP in LAMMPS, and an anneal on PET-MAD-S 1.6, 6 runs (100 atoms): 1,325 to 1,787 s each on 4 vCPUs (AMD EPYC).", "r²SCAN+rVV10 relaxation in VASP, 6 runs (100 atoms): 591 to 1,916 s each on 16 vCPUs (AMD EPYC).", "r²SCAN response to a field in VASP, 3 runs (100 atoms): 2,222 to 6,521 s each on 16 vCPUs (AMD EPYC, Intel Xeon).", "r²SCAN+rVV10 force constants in VASP, 3 runs (100 atoms): 719 to 1,107 s each on 16 vCPUs (AMD EPYC).", "r²SCAN+rVV10 elastic constants in VASP, 6 runs (100 atoms): 868 to 1,950 s each on 16 vCPUs (AMD EPYC, Intel Xeon).", "HSE06 levels in VASP, 4 runs (100 atoms): 144 to 247 s each on 16 vCPUs (AMD EPYC, Intel Xeon).", "r²SCAN optical spectrum in VASP, 4 runs (100 atoms): 488 to 931 s each on 16 vCPUs (AMD EPYC, Intel Xeon).", "r²SCAN response to a field in VASP, with no result: 120 s on 16 vCPUs (AMD EPYC)."]}